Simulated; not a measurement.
{"formula": "ErAuPb", "space_group": "F-43m", "property": "Bader charges", "method": {"name": "r²SCAN, with Bader's analysis of the density", "program": "our DFT code", "known_error": "In our tests on ten compounds of lanthanides with 4f in the core, our DFT code's charge on the lanthanide was 0.03 to 0.08 e higher than VASP's, and no other element's differed by more."}, "notes": ["A Bader charge is not an oxidation state: in a salt it's usually smaller, and in an alloy it also counts how the atoms share the space.", "Our own script averages the atoms' charges, and gives any maximum of the density on a bond between two like atoms of a non-metal or metalloid to those atoms.", "Electrons between the atoms, as in an electride, count as an atom's unless the density has a maximum there.", "The values leave out spin–orbit coupling.", "The remaining notes are on the crystal's structure and ground state.", "Er is calculated as trivalent, with its 4f electrons held in the core, so their moment and levels are left out. Its PAW file is pslibrary's, regenerated with an added f projector that was set by agreement with VASP.", "The ground state's values with spin–orbit coupling are our DFT code's without it, plus the changes that VASP finds in r²SCAN, since our DFT code can't add it with our PAW files that hold 4f electrons in the core."], "caution": "The crystal's structure or ground state is in some doubt; see the notes after the results.", "structure": {"cell": {"a": 6.739}, "sites": [["Er", "4a", 0, 0, 0], ["Au", "4c", 0.25, 0.25, 0.25], ["Pb", "4b", 0.5, 0.5, 0.5]], "relaxed_in": "r²SCAN", "starting_structure": "a measured one from the Crystallography Open Database"}, "values": {"mean_charges_e": {"Er": 1.69, "Au": -1.42, "Pb": -0.28}, "mean_basin_volumes_Å3": {"Er": 17.4, "Au": 28.5, "Pb": 30.6}}, "ground_state": {"method": "r²SCAN", "program": "our DFT code", "energy_above_hull_meV_per_atom": 0, "magnetic_order_without_4f_moments": "none"}, "notes_on_the_results": {"notes": ["The remaining notes are on the crystal's structure and ground state.", "The ground state's bands, in r²SCAN, touch or overlap only slightly, and that functional can close a real gap."]}, "run_times": {"this_property": ["Our DFT code, r²SCAN single point with Bader charges (3 atoms, 14×14×14 k-mesh): 12 s on 4 vCPUs (AMD EPYC)."]}}